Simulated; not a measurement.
{"formula": "C17H16ClNO", "space_group": "P2_1", "property": "electric field gradients and quadrupole couplings", "method": {"name": "r²SCAN+rVV10", "program": "dft", "known_error": "In our tests on 74 crystals, 83 quadrupole couplings of various elements lay typically 10% from the measured ones, and within 25% four times in five, though small ones can be far off."}, "notes": ["The gradients are for atoms at rest. Vzz is the tensor's principal value of largest size. A coupling is the size of eQVzz/h, for the isotope's tabulated quadrupole moment Q (Stone, IAEA, INDC(NDS)-0833, 2021). A site's number counts its element's sites in the structure's order.", "Our tests had no ²H, and no ¹⁴N in a molecule. Where water or a CH₃, NH₃ or NH₄ group turns, a measured coupling is an average, and can be far smaller.", "The remaining notes are on the crystal's structure and ground state.", "In a crystal of molecules, the gap in r²SCAN+rVV10 was typically 35 to 45% narrower than by G₀W₀ in our tests."], "structure": {"cell": {"a": 5.086, "b": 8.849, "c": 15.415, "beta": 94.91}, "sites": [["C", "2a", 0.0295, 0, 0.4161], ["C", "2a", 0.04, 0.3808, 0.6397], ["C", "2a", 0.0777, 0.951, 0.8576], ["C", "2a", 0.0881, 0.5535, 0.1141], ["C", "2a", 0.0922, 0.8201, 0.7148], ["C", "2a", 0.1112, 0.4561, 0.9614], ["C", "2a", 0.1112, 0.5261, 0.5118], ["C", "2a", 0.1958, 0.9527, 0.772], ["C", "2a", 0.2039, 0.5499, 0.0308], ["C", "2a", 0.2318, 0.4544, 0.8841], ["C", "2a", 0.2558, 0.2896, 0.625], ["C", "2a", 0.3238, 0.434, 0.4961], ["C", "2a", 0.3404, 0.1603, 0.6827], ["C", "2a", 0.3979, 0.3175, 0.5532], ["C", "2a", 0.4182, 0.6448, 0.0186], ["C", "2a", 0.4467, 0.5487, 0.875], ["C", "2a", 0.4597, 0.1453, 0.0585], ["H", "2a", 0.0428, 0.6191, 0.294], ["H", "2a", 0.0585, 0.8839, 0.0326], ["H", "2a", 0.074, 0.8594, 0.3053], ["H", "2a", 0.0545, 0.6184, 0.468], ["H", "2a", 0.1179, 0.3361, 0.3042], ["H", "2a", 0.1345, 0.8528, 0.8974], ["H", "2a", 0.1174, 0.7133, 0.7497], ["H", "2a", 0.1508, 0.6476, 0.1563], ["H", "2a", 0.195, 0.072, 0.4041], ["H", "2a", 0.1607, 0.3807, 0.8312], ["H", "2a", 0.198, 0.8136, 0.6561], ["H", "2a", 0.294, 0.2191, 0.0669], ["H", "2a", 0.4104, 0.9418, 0.7843], ["H", "2a", 0.4312, 0.4546, 0.4395], ["H", "2a", 0.4353, 0.7461, 0.4574], ["H", "2a", 0.4928, 0.7188, 0.0712], ["O", "2a", 0.4273, 0.6165, 0.3101], ["N", "2a", 0.149, 0.0937, 0.7247], ["Cl", "2a", 0.3993, 0.0447, 0.2212]], "relaxed_in": "r²SCAN+rVV10", "starting_structure": "a measured one from the Crystallography Open Database"}, "values": {"sites": {"C1": {"Vzz_1e21_V_per_m2": 3.03, "asymmetry": 0.11}, "C2": {"Vzz_1e21_V_per_m2": 2.93, "asymmetry": 0.13}, "C3": {"Vzz_1e21_V_per_m2": 2.81, "asymmetry": 0.5}, "C4": {"Vzz_1e21_V_per_m2": 2.3, "asymmetry": 0.65}, "C5": {"Vzz_1e21_V_per_m2": 0.99, "asymmetry": 0.13}, "C6": {"Vzz_1e21_V_per_m2": 2.72, "asymmetry": 0.05}, "C7": {"Vzz_1e21_V_per_m2": 3.26, "asymmetry": 0.08}, "C8": {"Vzz_1e21_V_per_m2": 2.82, "asymmetry": 0.41}, "C9": {"Vzz_1e21_V_per_m2": 2.8, "asymmetry": 0.21}, "C10": {"Vzz_1e21_V_per_m2": 2.53, "asymmetry": 0.25}, "C11": {"Vzz_1e21_V_per_m2": 2.26, "asymmetry": 0.58}, "C12": {"Vzz_1e21_V_per_m2": 3.15, "asymmetry": 0.05}, "C13": {"Vzz_1e21_V_per_m2": 3.48, "asymmetry": 0.43}, "C14": {"Vzz_1e21_V_per_m2": 3.2, "asymmetry": 0.12}, "C15": {"Vzz_1e21_V_per_m2": 2.86, "asymmetry": 0.08}, "C16": {"Vzz_1e21_V_per_m2": -3.49, "asymmetry": 0.77}, "C17": {"Vzz_1e21_V_per_m2": 2.59, "asymmetry": 0.25}, "H1": {"Vzz_1e21_V_per_m2": 3.18, "asymmetry": 0.18, "isotope": "2H", "quadrupole_coupling_size_MHz": 0.219, "highest_NQR_line_MHz": 0.175}, "H2": {"Vzz_1e21_V_per_m2": 2.86, "asymmetry": 0.07, "isotope": "2H", "quadrupole_coupling_size_MHz": 0.198, "highest_NQR_line_MHz": 0.152}, "H3": {"Vzz_1e21_V_per_m2": 2.86, "asymmetry": 0.08, "isotope": "2H", "quadrupole_coupling_size_MHz": 0.197, "highest_NQR_line_MHz": 0.152}, "H4": {"Vzz_1e21_V_per_m2": 2.87, "asymmetry": 0.05, "isotope": "2H", "quadrupole_coupling_size_MHz": 0.198, "highest_NQR_line_MHz": 0.151}, "H5": {"Vzz_1e21_V_per_m2": 2.77, "asymmetry": 0.03, "isotope": "2H", "quadrupole_coupling_size_MHz": 0.191, "highest_NQR_line_MHz": 0.145}, "H6": {"Vzz_1e21_V_per_m2": 2.8, "asymmetry": 0.07, "isotope": "2H", "quadrupole_coupling_size_MHz": 0.194, "highest_NQR_line_MHz": 0.148}, "H7": {"Vzz_1e21_V_per_m2": 2.82, "asymmetry": 0.04, "isotope": "2H", "quadrupole_coupling_size_MHz": 0.195, "highest_NQR_line_MHz": 0.148}, "H8": {"Vzz_1e21_V_per_m2": 2.82, "asymmetry": 0.09, "isotope": "2H", "quadrupole_coupling_size_MHz": 0.195, "highest_NQR_line_MHz": 0.15}, "H9": {"Vzz_1e21_V_per_m2": 2.88, "asymmetry": 0.06, "isotope": "2H", "quadrupole_coupling_size_MHz": 0.199, "highest_NQR_line_MHz": 0.152}, "H10": {"Vzz_1e21_V_per_m2": 2.89, "asymmetry": 0.07, "isotope": "2H", "quadrupole_coupling_size_MHz": 0.2, "highest_NQR_line_MHz": 0.153}, "H11": {"Vzz_1e21_V_per_m2": 2.81, "asymmetry": 0.03, "isotope": "2H", "quadrupole_coupling_size_MHz": 0.194, "highest_NQR_line_MHz": 0.147}, "H12": {"Vzz_1e21_V_per_m2": 2.89, "asymmetry": 0.06, "isotope": "2H", "quadrupole_coupling_size_MHz": 0.2, "highest_NQR_line_MHz": 0.153}, "H13": {"Vzz_1e21_V_per_m2": 2.6, "asymmetry": 0.04, "isotope": "2H", "quadrupole_coupling_size_MHz": 0.179, "highest_NQR_line_MHz": 0.137}, "H14": {"Vzz_1e21_V_per_m2": 2.84, "asymmetry": 0.05, "isotope": "2H", "quadrupole_coupling_size_MHz": 0.196, "highest_NQR_line_MHz": 0.15}, "H15": {"Vzz_1e21_V_per_m2": 2.91, "asymmetry": 0.05, "isotope": "2H", "quadrupole_coupling_size_MHz": 0.201, "highest_NQR_line_MHz": 0.153}, "H16": {"Vzz_1e21_V_per_m2": 2.85, "asymmetry": 0.07, "isotope": "2H", "quadrupole_coupling_size_MHz": 0.197, "highest_NQR_line_MHz": 0.151}, "O": {"Vzz_1e21_V_per_m2": -14.6, "asymmetry": 0.39, "isotope": "17O", "quadrupole_coupling_size_MHz": 9.02, "highest_NQR_line_MHz": 2.63}, "N": {"Vzz_1e21_V_per_m2": -7.26, "asymmetry": 0.28, "isotope": "14N", "quadrupole_coupling_size_MHz": 3.59, "highest_NQR_line_MHz": 2.94}, "Cl": {"Vzz_1e21_V_per_m2": 34.8, "asymmetry": 0.14, "Vzz_axis": "towards a neighbouring C", "isotope": "35Cl", "quadrupole_coupling_size_MHz": 68.8, "highest_NQR_line_MHz": 34.5}}}, "ground_state": {"method": "r²SCAN+rVV10", "program": "dft", "energy_above_hull_meV_per_atom": 199, "magnetic_order": "none"}, "notes_on_the_results": {"notes": ["Among the atoms of Cl, Vzz lies along 2 different directions.", "By Löwdin's projections, Cl's p orbital along the axis of Vzz holds 1.28 electrons, and the two across it 1.94 each on average. These counts move charge from anions to cations, so they compare only between sites with like neighbours, and to about 0.03 electron. In our tests such counts followed large changes of a gradient, but not always those of about 10%."]}, "run_times": {"this_property": ["r²SCAN+rVV10 single point with electric field gradients (72 atoms, 60 k-points): 44 s on 16 vCPUs (Intel Xeon).", "r²SCAN+rVV10 single point (72 atoms, 60 k-points): 99 s on 16 vCPUs (Intel Xeon).", "Together these used 38 vCPU-minutes."]}}